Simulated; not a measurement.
{"formula": "C14H10N2O9Re2", "space_group": "P-1", "property": "electric field gradients and quadrupole couplings", "method": {"name": "r²SCAN+rVV10", "program": "dft", "known_error": "In our tests on 74 crystals, 83 quadrupole couplings of various elements lay typically 10% from the measured ones, and within 25% four times in five, though small ones can be far off."}, "notes": ["The gradients are for atoms at rest. Vzz is the tensor's principal value of largest size. A coupling is the size of eQVzz/h, for the isotope's tabulated quadrupole moment Q (Stone, IAEA, INDC(NDS)-0833, 2021). A site's number counts its element's sites in the structure's order. The gradients are calculated with harder PAW data than usual, which can change the gradients at elements other than Re by about a tenth.", "Spin–orbit coupling is left out, which can move the gradients at and beside Re. In our tests it moved some heavy elements' by next to nothing, and Bi's in Bi₂Se₃ by over half.", "Our tests had no ²H, and no ¹⁴N in a molecule. Where water or a CH₃, NH₃ or NH₄ group turns, a measured coupling is an average, and can be far smaller.", "The remaining notes are on the crystal's structure and ground state.", "In a crystal of molecules, the gap in r²SCAN+rVV10 was typically 35 to 45% narrower than by G₀W₀ in our tests."], "caution": "Some of these results are doubtful; see the notes after them.", "values": {"sites": {"N1": {"Vzz_1e21_V_per_m2": -8.14, "asymmetry": 0.25, "isotope": "14N", "quadrupole_coupling_size_MHz": 4.03, "highest_NQR_line_MHz": 3.27}, "N2": {"Vzz_1e21_V_per_m2": -7.69, "asymmetry": 0.18, "isotope": "14N", "quadrupole_coupling_size_MHz": 3.8, "highest_NQR_line_MHz": 3.02}, "H1": {"Vzz_1e21_V_per_m2": 2.69, "asymmetry": 0.04, "isotope": "2H", "quadrupole_coupling_size_MHz": 0.186, "highest_NQR_line_MHz": 0.141}, "H2": {"Vzz_1e21_V_per_m2": 3.64, "asymmetry": 0.17, "isotope": "2H", "quadrupole_coupling_size_MHz": 0.251, "highest_NQR_line_MHz": 0.199}, "H3": {"Vzz_1e21_V_per_m2": 2.55, "asymmetry": 0.05, "isotope": "2H", "quadrupole_coupling_size_MHz": 0.177, "highest_NQR_line_MHz": 0.135}, "H4": {"Vzz_1e21_V_per_m2": 2.69, "asymmetry": 0.03, "isotope": "2H", "quadrupole_coupling_size_MHz": 0.186, "highest_NQR_line_MHz": 0.141}, "H5": {"Vzz_1e21_V_per_m2": 2.72, "asymmetry": 0.03, "isotope": "2H", "quadrupole_coupling_size_MHz": 0.188, "highest_NQR_line_MHz": 0.142}, "H6": {"Vzz_1e21_V_per_m2": 2.56, "asymmetry": 0.04, "isotope": "2H", "quadrupole_coupling_size_MHz": 0.177, "highest_NQR_line_MHz": 0.135}, "H7": {"Vzz_1e21_V_per_m2": 2.7, "asymmetry": 0.04, "isotope": "2H", "quadrupole_coupling_size_MHz": 0.187, "highest_NQR_line_MHz": 0.142}, "H8": {"Vzz_1e21_V_per_m2": 2.72, "asymmetry": 0.03, "isotope": "2H", "quadrupole_coupling_size_MHz": 0.188, "highest_NQR_line_MHz": 0.143}, "H9": {"Vzz_1e21_V_per_m2": 2.53, "asymmetry": 0.06, "isotope": "2H", "quadrupole_coupling_size_MHz": 0.175, "highest_NQR_line_MHz": 0.134}, "H10": {"Vzz_1e21_V_per_m2": 2.67, "asymmetry": 0.05, "isotope": "2H", "quadrupole_coupling_size_MHz": 0.185, "highest_NQR_line_MHz": 0.141}, "Re1": {"Vzz_1e21_V_per_m2": 21.0, "asymmetry": 0.16, "Vzz_axis": "towards a neighbouring C", "isotope": "187Re", "quadrupole_coupling_size_MHz": 985, "highest_NQR_line_MHz": 294}, "Re2": {"Vzz_1e21_V_per_m2": 7.1, "asymmetry": 0.69, "Vzz_axis": "towards a neighbouring C", "isotope": "187Re", "quadrupole_coupling_size_MHz": 333, "highest_NQR_line_MHz": 92.7}, "C1": {"Vzz_1e21_V_per_m2": 3.15, "asymmetry": 0.3}, "C2": {"Vzz_1e21_V_per_m2": 3.0, "asymmetry": 0.33}, "C3": {"Vzz_1e21_V_per_m2": -7.76, "asymmetry": 0.06}, "C4": {"Vzz_1e21_V_per_m2": -7.86, "asymmetry": 0.11}, "C5": {"Vzz_1e21_V_per_m2": 5.23, "asymmetry": 0.83}, "C6": {"Vzz_1e21_V_per_m2": 0.8, "asymmetry": 0.48}, "C7": {"Vzz_1e21_V_per_m2": -7.16, "asymmetry": 0.04}, "C8": {"Vzz_1e21_V_per_m2": 3.39, "asymmetry": 0.28}, "C9": {"Vzz_1e21_V_per_m2": -7.79, "asymmetry": 0.14}, "C10": {"Vzz_1e21_V_per_m2": -7.78, "asymmetry": 0.13}, "C11": {"Vzz_1e21_V_per_m2": -7.33, "asymmetry": 0.03}, "C12": {"Vzz_1e21_V_per_m2": -7.61, "asymmetry": 0.08}, "C13": {"Vzz_1e21_V_per_m2": -7.83, "asymmetry": 0.06}, "C14": {"Vzz_1e21_V_per_m2": -7.91, "asymmetry": 0.12}, "O1": {"Vzz_1e21_V_per_m2": 1.6, "asymmetry": 0.39, "isotope": "17O", "quadrupole_coupling_size_MHz": 0.993, "highest_NQR_line_MHz": 0.289}, "O2": {"Vzz_1e21_V_per_m2": 1.84, "asymmetry": 0.35, "isotope": "17O", "quadrupole_coupling_size_MHz": 1.14, "highest_NQR_line_MHz": 0.333}, "O3": {"Vzz_1e21_V_per_m2": -0.51, "asymmetry": 0.36, "isotope": "17O", "quadrupole_coupling_size_MHz": 0.314, "highest_NQR_line_MHz": 0.092}, "O4": {"Vzz_1e21_V_per_m2": 2.38, "asymmetry": 0.23, "isotope": "17O", "quadrupole_coupling_size_MHz": 1.48, "highest_NQR_line_MHz": 0.438}, "O5": {"Vzz_1e21_V_per_m2": 2.59, "asymmetry": 0.1, "isotope": "17O", "quadrupole_coupling_size_MHz": 1.6, "highest_NQR_line_MHz": 0.48}, "O6": {"Vzz_1e21_V_per_m2": 2.18, "asymmetry": 0.38, "isotope": "17O", "quadrupole_coupling_size_MHz": 1.35, "highest_NQR_line_MHz": 0.395}, "O7": {"Vzz_1e21_V_per_m2": -0.83, "asymmetry": 0.48, "isotope": "17O", "quadrupole_coupling_size_MHz": 0.513, "highest_NQR_line_MHz": 0.148}, "O8": {"Vzz_1e21_V_per_m2": 1.39, "asymmetry": 0.47, "isotope": "17O", "quadrupole_coupling_size_MHz": 0.858, "highest_NQR_line_MHz": 0.247}, "O9": {"Vzz_1e21_V_per_m2": 1.13, "asymmetry": 0.22, "isotope": "17O", "quadrupole_coupling_size_MHz": 0.697, "highest_NQR_line_MHz": 0.207}}}, "structure": {"cell": {"a": 8.879, "b": 9.075, "c": 11.866, "alpha": 111.13, "beta": 91.22, "gamma": 96.99}, "sites": [["N", "2i", 0.0001, 0.4991, 0.2879], ["N", "2i", 0.1413, 0.7169, 0.8281], ["H", "2i", 0.0155, 0.1243, 0.1728], ["H", "2i", 0.0536, 0.61, 0.3052], ["H", "2i", 0.085, 0.8065, 0.6947], ["H", "2i", 0.1361, 0.3926, 0.3773], ["H", "2i", 0.1644, 0.0479, 0.9568], ["H", "2i", 0.1835, 0.37, 0.2278], ["H", "2i", 0.1443, 0.938, 0.0545], ["H", "2i", 0.3206, 0.0492, 0.0514], ["H", "2i", 0.3452, 0.8652, 0.8391], ["H", "2i", 0.3324, 0.7678, 0.9441], ["Re", "2i", 0.2686, 0.4038, 0.8345], ["Re", "2i", 0.3297, 0.2383, 0.5635], ["C", "2i", 0.0295, 0.773, 0.765], ["C", "2i", 0.0899, 0.3737, 0.2866], ["C", "2i", 0.0906, 0.2364, 0.7962], ["C", "2i", 0.1063, 0.197, 0.5318], ["C", "2i", 0.1255, 0.5575, 0.7889], ["C", "2i", 0.2207, 0.9748, 0.9957], ["C", "2i", 0.2293, 0.5081, 1], ["C", "2i", 0.2699, 0.8295, 0.8996], ["C", "2i", 0.3189, 0.0457, 0.6064], ["C", "2i", 0.3329, 0.4622, 0.5761], ["C", "2i", 0.3566, 0.1461, 0.3922], ["C", "2i", 0.3976, 0.263, 0.869], ["C", "2i", 0.4537, 0.5479, 0.8329], ["C", "2i", 0.4482, 0.7204, 0.3885], ["O", "2i", 0.0104, 0.8649, 0.2302], ["O", "2i", 0.0233, 0.8308, 0.4877], ["O", "2i", 0.2044, 0.5717, 0.0999], ["O", "2i", 0.3133, 0.9397, 0.6378], ["O", "2i", 0.3343, 0.5932, 0.5865], ["O", "2i", 0.3207, 0.6996, 0.3613], ["O", "2i", 0.3671, 0.094, 0.2894], ["O", "2i", 0.4373, 0.3726, 0.1718], ["O", "2i", 0.4745, 0.1813, 0.8901]], "relaxed_in": "r²SCAN+rVV10", "starting_structure": "a measured one from the Crystallography Open Database"}, "ground_state": {"method": "r²SCAN+rVV10", "program": "dft", "energy_above_hull_meV_per_atom": 272, "magnetic_order": "none"}, "notes_on_the_results": {"notes": ["By Löwdin's projections, Re1's d orbitals hold 5.96 electrons, and dxy + dx²−y² − (dxz + dyz)/2 − dz² is −0.11, with z along the axis of Vzz; Re2's d orbitals hold 5.99 electrons, and dxy + dx²−y² − (dxz + dyz)/2 − dz² is −0.18, with z along the axis of Vzz. These counts move charge from anions to cations, so they compare only between sites with like neighbours, and to about 0.03 electron. A positive imbalance makes Vzz more positive, but uneven p orbitals, which aren't counted, often outweigh it.", "Where the asymmetry is near 1, Vzz's sign and axis say little.", "The remaining notes are on the crystal's structure and ground state.", "Its volume ends 7% smaller than in the measured structure from which it began. The calculation leaves out thermal and zero-point expansion."]}, "run_times": {"this_property": ["r²SCAN+rVV10 single point with electric field gradients (74 atoms, 48 k-points, 800 eV cutoff): 3.7 min on 16 vCPUs (Intel Xeon).", "r²SCAN+rVV10 single point (74 atoms, 48 k-points): 1.8 min on 16 vCPUs (Intel Xeon).", "Together these used 88 vCPU-minutes."]}}